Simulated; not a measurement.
{"series": "Responses to fields and strains: Al0.75Sc0.25N with n Be on cation sites and n O on anion sites, in a cell of 48 formula units, stress-free", "what_changes": "the number n", "about": "These values are gathered from the members' own records, and the series may have further members that aren't given here. A pair of members is compared in the methods that have both. The methods disagree on it if two put it in opposite orders, each by more than any stated margin, and it's otherwise too close to tell if one is within that margin. Signs are counted likewise. A percentage is null where the mean size is within the margin. Agreement between methods doesn't show that they're right.", "quantities": [{"quantity": "the wurtzite phase's static permittivity along c", "methods_and_checks": ["DFT, for one domain at 0 K, from structures that the learned potential PET-MAD proposed. Each functional has its own relaxations. Against measurements, the static permittivity of stress-free cells in r²SCAN+rVV10 had errors of −35 to +15% (9 values) in AlN and its alloys."], "members": [{"member": "n = 0 (Al36Sc12N48)", "r²SCAN+rVV10": 11.97, "r²SCAN": 11.98, "PBEsol": 12.8, "LDA": 12.58, "HSE06": 11.86}, {"member": "n = 1 (Al35Sc12BeN47O)", "r²SCAN+rVV10": 11.99, "r²SCAN": 12.0, "PBEsol": 12.84, "LDA": 12.62, "HSE06": 11.89}, {"member": "n = 2 (Al34Sc12Be2N46O2)", "r²SCAN+rVV10": 12.08, "r²SCAN": 12.08, "PBEsol": 12.94, "LDA": 12.73, "HSE06": 11.97}, {"member": "n = 4 (Al32Sc12Be4N44O4)", "r²SCAN+rVV10": 12.03, "r²SCAN": 12.0, "PBEsol": 12.93, "LDA": 12.78, "HSE06": 11.87}], "agreement": {"margin": 0.05, "all methods": {"on_each_member's_sign": {"agree": 4, "disagree": 0}, "on_each_pair's_order": {"agree": 2, "disagree": 0, "too_close_to_tell": 4}}, "r²SCAN against r²SCAN+rVV10": {"on_each_member's_sign": {"agree": 4, "disagree": 0}, "on_each_pair's_order": {"agree": 2, "disagree": 0, "too_close_to_tell": 4}, "mean_difference": -0.0025, "mean_absolute_difference_as_percent_of_the_mean_size": 0.1, "mean_absolute_difference_in_changes_between_members_as_percent_of_their_mean_size": 35.1}, "PBEsol against r²SCAN+rVV10": {"on_each_member's_sign": {"agree": 4, "disagree": 0}, "on_each_pair's_order": {"agree": 3, "disagree": 0, "too_close_to_tell": 3}, "mean_difference": 0.86, "mean_absolute_difference_as_percent_of_the_mean_size": 7.2, "mean_absolute_difference_in_changes_between_members_as_percent_of_their_mean_size": 59.5}, "LDA against r²SCAN+rVV10": {"on_each_member's_sign": {"agree": 4, "disagree": 0}, "on_each_pair's_order": {"agree": 3, "disagree": 0, "too_close_to_tell": 3}, "mean_difference": 0.66, "mean_absolute_difference_as_percent_of_the_mean_size": 5.5, "mean_absolute_difference_in_changes_between_members_as_percent_of_their_mean_size": 118.9}, "HSE06 against r²SCAN+rVV10": {"on_each_member's_sign": {"agree": 4, "disagree": 0}, "on_each_pair's_order": {"agree": 2, "disagree": 0, "too_close_to_tell": 4}, "mean_difference": -0.12, "mean_absolute_difference_as_percent_of_the_mean_size": 1.0, "mean_absolute_difference_in_changes_between_members_as_percent_of_their_mean_size": 48.6}}}, {"quantity": "the wurtzite phase's e33, in C/m²", "methods_and_checks": ["DFT, for one domain at 0 K, from structures that the learned potential PET-MAD proposed. Each functional has its own relaxations. Against measurements, the constants e of stress-free cells in r²SCAN+rVV10 had errors of −13 to +24% (14 values) in AlN and its alloys."], "members": [{"member": "n = 0 (Al36Sc12N48)", "r²SCAN+rVV10": 2.25, "r²SCAN": 2.17, "PBEsol": 2.36, "LDA": 2.49, "HSE06": 2.27}, {"member": "n = 1 (Al35Sc12BeN47O)", "r²SCAN+rVV10": 2.27, "r²SCAN": 2.19, "PBEsol": 2.39, "LDA": 2.52, "HSE06": 2.29}, {"member": "n = 2 (Al34Sc12Be2N46O2)", "r²SCAN+rVV10": 2.31, "r²SCAN": 2.22, "PBEsol": 2.44, "LDA": 2.58, "HSE06": 2.32}, {"member": "n = 4 (Al32Sc12Be4N44O4)", "r²SCAN+rVV10": 2.35, "r²SCAN": 2.26, "PBEsol": 2.51, "LDA": 2.68, "HSE06": 2.35}], "agreement": {"margin": 0.015, "all methods": {"on_each_member's_sign": {"agree": 4, "disagree": 0}, "on_each_pair's_order": {"agree": 6, "disagree": 0}}, "r²SCAN against r²SCAN+rVV10": {"on_each_member's_sign": {"agree": 4, "disagree": 0}, "on_each_pair's_order": {"agree": 6, "disagree": 0}, "mean_difference": -0.085, "mean_absolute_difference_as_percent_of_the_mean_size": 3.7, "mean_absolute_difference_in_changes_between_members_as_percent_of_their_mean_size": 11.8}, "PBEsol against r²SCAN+rVV10": {"on_each_member's_sign": {"agree": 4, "disagree": 0}, "on_each_pair's_order": {"agree": 6, "disagree": 0}, "mean_difference": 0.13, "mean_absolute_difference_as_percent_of_the_mean_size": 5.7, "mean_absolute_difference_in_changes_between_members_as_percent_of_their_mean_size": 47.1}, "LDA against r²SCAN+rVV10": {"on_each_member's_sign": {"agree": 4, "disagree": 0}, "on_each_pair's_order": {"agree": 6, "disagree": 0}, "mean_difference": 0.273, "mean_absolute_difference_as_percent_of_the_mean_size": 11.9, "mean_absolute_difference_in_changes_between_members_as_percent_of_their_mean_size": 85.3}, "HSE06 against r²SCAN+rVV10": {"on_each_member's_sign": {"agree": 4, "disagree": 0}, "on_each_pair's_order": {"agree": 6, "disagree": 0}, "mean_difference": 0.0125, "mean_absolute_difference_as_percent_of_the_mean_size": 0.5, "mean_absolute_difference_in_changes_between_members_as_percent_of_their_mean_size": 20.6}}}, {"quantity": "the wurtzite phase's d33 with its plane clamped, in pm/V", "methods_and_checks": ["DFT, for one domain at 0 K, from structures that the learned potential PET-MAD proposed. Each functional has its own relaxations. Against measurements, the constants d of stress-free cells in r²SCAN+rVV10 had errors of −22 to +28% (9 values) in AlN and its alloys."], "members": [{"member": "n = 0 (Al36Sc12N48)", "r²SCAN+rVV10": 9.06, "r²SCAN": 8.66, "PBEsol": 10.55, "LDA": 10.84, "HSE06": 9.2}, {"member": "n = 1 (Al35Sc12BeN47O)", "r²SCAN+rVV10": 9.33, "r²SCAN": 8.91, "PBEsol": 10.92, "LDA": 11.26, "HSE06": 9.47}, {"member": "n = 2 (Al34Sc12Be2N46O2)", "r²SCAN+rVV10": 9.57, "r²SCAN": 9.14, "PBEsol": 11.3, "LDA": 11.67, "HSE06": 9.72}, {"member": "n = 4 (Al32Sc12Be4N44O4)", "r²SCAN+rVV10": 10.14, "r²SCAN": 9.6, "PBEsol": 12.18, "LDA": 12.86, "HSE06": 10.15}], "agreement": {"margin": 0.05, "all methods": {"on_each_member's_sign": {"agree": 4, "disagree": 0}, "on_each_pair's_order": {"agree": 6, "disagree": 0}}, "r²SCAN against r²SCAN+rVV10": {"on_each_member's_sign": {"agree": 4, "disagree": 0}, "on_each_pair's_order": {"agree": 6, "disagree": 0}, "mean_difference": -0.448, "mean_absolute_difference_as_percent_of_the_mean_size": 4.7, "mean_absolute_difference_in_changes_between_members_as_percent_of_their_mean_size": 12.4}, "PBEsol against r²SCAN+rVV10": {"on_each_member's_sign": {"agree": 4, "disagree": 0}, "on_each_pair's_order": {"agree": 6, "disagree": 0}, "mean_difference": 1.71, "mean_absolute_difference_as_percent_of_the_mean_size": 18.0, "mean_absolute_difference_in_changes_between_members_as_percent_of_their_mean_size": 51.4}, "LDA against r²SCAN+rVV10": {"on_each_member's_sign": {"agree": 4, "disagree": 0}, "on_each_pair's_order": {"agree": 6, "disagree": 0}, "mean_difference": 2.13, "mean_absolute_difference_as_percent_of_the_mean_size": 22.4, "mean_absolute_difference_in_changes_between_members_as_percent_of_their_mean_size": 85.9}, "HSE06 against r²SCAN+rVV10": {"on_each_member's_sign": {"agree": 4, "disagree": 0}, "on_each_pair's_order": {"agree": 6, "disagree": 0}, "mean_difference": 0.11, "mean_absolute_difference_as_percent_of_the_mean_size": 1.2, "mean_absolute_difference_in_changes_between_members_as_percent_of_their_mean_size": 12.1}}}, {"quantity": "the wurtzite phase's thickness coupling kt², in %", "methods_and_checks": ["DFT, for one domain at 0 K, from structures that the learned potential PET-MAD proposed. Each functional has its own relaxations. Against measurements, the coupling of stress-free cells in r²SCAN+rVV10 had errors of −4 to +94% (7 values) in AlN and its alloys."], "members": [{"member": "n = 0 (Al36Sc12N48)", "r²SCAN+rVV10": 16.1, "r²SCAN": 15.0, "PBEsol": 18.0, "LDA": 19.5, "HSE06": 16.6}, {"member": "n = 1 (Al35Sc12BeN47O)", "r²SCAN+rVV10": 16.6, "r²SCAN": 15.5, "PBEsol": 18.7, "LDA": 20.3, "HSE06": 17.1}, {"member": "n = 2 (Al34Sc12Be2N46O2)", "r²SCAN+rVV10": 17.1, "r²SCAN": 16.0, "PBEsol": 19.4, "LDA": 21.1, "HSE06": 17.6}, {"member": "n = 4 (Al32Sc12Be4N44O4)", "r²SCAN+rVV10": 18.3, "r²SCAN": 17.0, "PBEsol": 21.1, "LDA": 23.3, "HSE06": 18.5}], "agreement": {"margin": 0.15, "all methods": {"on_each_member's_sign": {"agree": 4, "disagree": 0}, "on_each_pair's_order": {"agree": 6, "disagree": 0}}, "r²SCAN against r²SCAN+rVV10": {"on_each_member's_sign": {"agree": 4, "disagree": 0}, "on_each_pair's_order": {"agree": 6, "disagree": 0}, "mean_difference": -1.15, "mean_absolute_difference_as_percent_of_the_mean_size": 6.8, "mean_absolute_difference_in_changes_between_members_as_percent_of_their_mean_size": 8.5}, "PBEsol against r²SCAN+rVV10": {"on_each_member's_sign": {"agree": 4, "disagree": 0}, "on_each_pair's_order": {"agree": 6, "disagree": 0}, "mean_difference": 2.27, "mean_absolute_difference_as_percent_of_the_mean_size": 13.4, "mean_absolute_difference_in_changes_between_members_as_percent_of_their_mean_size": 40.8}, "LDA against r²SCAN+rVV10": {"on_each_member's_sign": {"agree": 4, "disagree": 0}, "on_each_pair's_order": {"agree": 6, "disagree": 0}, "mean_difference": 4.02, "mean_absolute_difference_as_percent_of_the_mean_size": 23.6, "mean_absolute_difference_in_changes_between_members_as_percent_of_their_mean_size": 71.8}, "HSE06 against r²SCAN+rVV10": {"on_each_member's_sign": {"agree": 4, "disagree": 0}, "on_each_pair's_order": {"agree": 6, "disagree": 0}, "mean_difference": 0.425, "mean_absolute_difference_as_percent_of_the_mean_size": 2.5, "mean_absolute_difference_in_changes_between_members_as_percent_of_their_mean_size": 12.7}}}, {"quantity": "the wurtzite phase's C33, in GPa", "methods_and_checks": ["DFT, for one domain at 0 K, from structures that the learned potential PET-MAD proposed. Each functional has its own relaxations. Against measurements, the stiffness of stress-free cells in r²SCAN+rVV10 had errors of −16 to +14% (19 values) in AlN and its alloys."], "members": [{"member": "n = 0 (Al36Sc12N48)", "r²SCAN+rVV10": 248.0, "r²SCAN": 251.0, "PBEsol": 224.0, "LDA": 230.0, "HSE06": 246.0}, {"member": "n = 1 (Al35Sc12BeN47O)", "r²SCAN+rVV10": 243.0, "r²SCAN": 246.0, "PBEsol": 219.0, "LDA": 224.0, "HSE06": 241.0}, {"member": "n = 2 (Al34Sc12Be2N46O2)", "r²SCAN+rVV10": 241.0, "r²SCAN": 243.0, "PBEsol": 216.0, "LDA": 221.0, "HSE06": 239.0}, {"member": "n = 4 (Al32Sc12Be4N44O4)", "r²SCAN+rVV10": 232.0, "r²SCAN": 235.0, "PBEsol": 206.0, "LDA": 208.0, "HSE06": 231.0}], "agreement": {"margin": 1.5, "all methods": {"on_each_member's_sign": {"agree": 4, "disagree": 0}, "on_each_pair's_order": {"agree": 6, "disagree": 0}}, "r²SCAN against r²SCAN+rVV10": {"on_each_member's_sign": {"agree": 4, "disagree": 0}, "on_each_pair's_order": {"agree": 6, "disagree": 0}, "mean_difference": 2.75, "mean_absolute_difference_as_percent_of_the_mean_size": 1.1, "mean_absolute_difference_in_changes_between_members_as_percent_of_their_mean_size": 6.0}, "PBEsol against r²SCAN+rVV10": {"on_each_member's_sign": {"agree": 4, "disagree": 0}, "on_each_pair's_order": {"agree": 6, "disagree": 0}, "mean_difference": -24.8, "mean_absolute_difference_as_percent_of_the_mean_size": 10.3, "mean_absolute_difference_in_changes_between_members_as_percent_of_their_mean_size": 14.0}, "LDA against r²SCAN+rVV10": {"on_each_member's_sign": {"agree": 4, "disagree": 0}, "on_each_pair's_order": {"agree": 6, "disagree": 0}, "mean_difference": -20.2, "mean_absolute_difference_as_percent_of_the_mean_size": 8.4, "mean_absolute_difference_in_changes_between_members_as_percent_of_their_mean_size": 38.0}, "HSE06 against r²SCAN+rVV10": {"on_each_member's_sign": {"agree": 4, "disagree": 0}, "on_each_pair's_order": {"agree": 6, "disagree": 0}, "mean_difference": -1.75, "mean_absolute_difference_as_percent_of_the_mean_size": 0.7, "mean_absolute_difference_in_changes_between_members_as_percent_of_their_mean_size": 6.0}}}]}